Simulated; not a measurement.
{"material": "amorphous La₇₉Zr₂₁ oxide", "family": "amorphous high-κ oxides", "design": {"base": "La", "second": "Zr", "second_percent": 21, "third": null, "third_percent": 0, "fourth": null, "fourth_percent": 0, "nitrogen": 0}, "nominal_atomic_percent": {"La": 30.33, "O": 61.61, "Zr": 8.06}, "method": "One cell of this glass, which learned potentials quenched from the melt and DFT then relaxed. One cell's values scatter about the glass's. Springs kept the hot anions from pairing. So fast a quench leaves more disorder than a real glass has, and the composition may really crystallise or unmix. VASP then calculated the cells in r²SCAN+rVV10 at one k-point, without spin. A learned potential proposes how the ions follow a strain or a field, and directions in which it slides are pinned. That can leave one cell's modulus a fifth too high. The moduli are Voigt's averages, an upper bound. Neighbours are counted within 1.32 times the cation's usual distance to its three nearest anions, and their means are over the cations. The mean bond length averages each kind of bond's median. The formation energy is from the elements' crystals and molecules, with no correction. The electrons' responses are plain r²SCAN's. The spectrum is of independent electrons on a finer mesh, with the empty bands raised by HSE06's shift. Tauc's line is fitted where α is 30,000 to 200,000 per cm, and no gap is given where it ends well below the cells' lowest transitions. The index is at 633 nm, from ε∞ in a finite field, with that spectrum's dispersion.", "check_against_measurements": {"summary": "Against measurements on dense films and bulk glasses of oxides and oxynitrides, this method's mean error, and its root-mean-square error in a change, were: density 1% low and 5% (45 cases); Young's modulus 18% low and 21% (29 cases); index 1% high and 3% (34 cases); dielectric constant κ 3% low and 37% (76 cases); Tauc gap 13% low and 23% (31 cases, and 1 with no value). Over amorphous materials of all sorts, they were 1% high and 2% for 50 bond lengths, and 1% high and 13% for 53 coordination numbers. No formation energy or thermal conductivity was compared.", "properties": {"density": {"bar": "met", "least_change_taken_as_resolved": "12%"}, "Young's modulus": {"bar": "missed, with an error in a change of 21% (23% among films), against a bar of 11% and 64% for predicting no change", "least_change_taken_as_resolved": "26%"}, "refractive index": {"bar": "missed, with an error in a change of 4.1% among films, against a bar of 3.5% and 19% for predicting no change", "least_change_taken_as_resolved": "7%"}, "dielectric constant κ": {"bar": "missed, with an error in a change of 37% (45% among films), against a bar of 15% and 90% for predicting no change", "least_change_taken_as_resolved": "57%"}, "Tauc gap": {"bar": "missed, with an error in a change of 23%, against a bar of 9% and 39% for predicting no change", "least_change_taken_as_resolved": "26%"}, "mean bond length": {"bar": "missed, with an error in a change of 2.7% among films, against a bar of 2% and 22% for predicting no change", "least_change_taken_as_resolved": "4%"}, "mean coordination number": {"bar": "missed, with an error in a change of 13% (15% among films), against a bar of 10% and 69% for predicting no change", "least_change_taken_as_resolved": "17%"}}}, "known_limit": "In the comparison with measurements, five of nine films with much La or Zr had a calculated κ of 1.6 to 1.8 times the measured one, though two of LaLuO₃ had a third too little. So a rise in κ that comes from adding either may not be real.", "atoms_in_the_cell": {"La": 30, "O": 61, "Zr": 8}, "density_g_per_cm3": 6.08, "youngs_modulus_gpa": 89.923, "mean_coordination": 6.368, "mean_bond_length_angstrom": 2.38, "formation_energy_ev_per_atom": -3.69, "static_dielectric_constant": 24.436, "refractive_index": 2.091, "tauc_gap_ev": 5.117, "bulk_modulus_gpa": 90.817, "shear_modulus_gpa": 33.68, "electronic_dielectric_constant": 4.232, "hse06_gap_between_levels_at_gamma_ev": 4.88, "failures": [], "structure_from_the_learned_potential": {"cubic_cell_side_angstrom": 11.747, "positions_angstrom": {"La": [[9.529, 9.58, 9.414], [0.965, 10.063, 3.631], [7.694, 9.504, 0.795], [5.111, 0.474, 11.565], [6.116, 7.529, 9.646], [2.893, 1.372, 5.137], [0.175, 4.18, 6.488], [1.603, 6.08, 2.932], [3.206, 1.556, 8.62], [9.527, 1.833, 8.211], [4.006, 7.632, 0.731], [10.667, 0.26, 0.504], [3.774, 4.816, 6.757], [2.061, 10.41, 10.703], [7.638, 1.09, 2.798], [7.051, 7.912, 6.385], [11.412, 7.565, 6.586], [11.054, 7.527, 0.323], [7.684, 5.713, 1.128], [9.275, 5.794, 8.963], [4.976, 10.317, 3.314], [1.808, 6.93, 9.415], [6.326, 11.05, 8.424], [2.105, 1.641, 1.528], [10.435, 3.698, 2.533], [8.071, 4.601, 5.426], [4.772, 3.707, 3.088], [3.802, 4.191, 11.189], [3.417, 9.698, 6.654], [11.417, 3.919, 10.894]], "O": [[4.041, 6.551, 10.301], [0.86, 0.764, 3.893], [7.188, 9.809, 10.23], [5.318, 8.835, 7.908], [1.824, 9.316, 8.482], [7.326, 2.829, 7.099], [8.433, 3.323, 1.244], [2.244, 3.04, 6.804], [11.122, 3.552, 8.542], [3.382, 5.529, 4.525], [9.278, 8.137, 5.152], [11.119, 7.391, 9.351], [6.389, 4.112, 11.001], [3.296, 7.925, 2.967], [0.047, 11.207, 9.496], [9.605, 5.754, 11.311], [4.748, 3.063, 5.525], [10.508, 9.632, 7.249], [1.646, 4.797, 10.373], [6.754, 5.556, 8.25], [5.419, 0.809, 4.004], [9.956, 9.75, 11.739], [11.536, 6.15, 4.555], [1.109, 9.331, 5.861], [8.501, 0.779, 5.244], [10.5, 3.068, 4.866], [6.042, 5.958, 5.439], [3.066, 10.803, 4.502], [5.756, 6.072, 2.545], [1.076, 11.3, 0.983], [4.981, 0.637, 6.905], [6.424, 7.56, 0.214], [9.859, 5.529, 6.75], [7.233, 10.163, 6.202], [0.081, 2.45, 0.876], [7.518, 0.661, 0.47], [2.633, 2.925, 3.374], [8.686, 11.406, 8.061], [4.598, 2.316, 1.253], [6.509, 1.615, 9.784], [3.318, 5.355, 1.374], [4.11, 11.287, 9.613], [8.469, 3.575, 9.499], [9.027, 7.647, 1.765], [1.79, 8.226, 11.484], [7.049, 3.018, 4.12], [9.982, 1.243, 2.64], [10.487, 10.709, 4.439], [11.66, 5.391, 1.456], [2.899, 1.721, 10.935], [8.965, 5.444, 3.354], [11.691, 8.069, 2.646], [4.433, 10.226, 0.923], [2.167, 0.035, 7.11], [4.428, 3.615, 8.755], [5.102, 8.612, 5.029], [9.759, 1.703, 10.665], [8.255, 7.869, 8.459], [1.596, 6.046, 7.168], [7.193, 10.552, 2.734], [11.007, 0.567, 6.636]], "Zr": [[4.774, 6.867, 4.053], [6.233, 1.705, 5.681], [10.74, 1.015, 4.559], [10.006, 7.217, 3.542], [6.474, 3.672, 8.897], [0.472, 10.795, 7.566], [7.92, 2.44, 11.239], [9.115, 10.692, 6.044]]}}, "structure_relaxed_by_dft": {"cubic_cell_side_angstrom": 11.705, "positions_angstrom": {"La": [[9.483, 9.571, 9.326], [1.099, 10.021, 3.506], [7.599, 9.518, 0.819], [5.087, 0.401, 11.571], [6.128, 7.436, 9.635], [2.907, 1.354, 5.13], [0.196, 4.135, 6.476], [1.544, 6.075, 2.877], [3.239, 1.554, 8.609], [9.527, 1.746, 8.196], [4.055, 7.65, 0.778], [10.597, 0.248, 0.558], [3.786, 4.799, 6.729], [1.902, 10.399, 10.544], [7.631, 1.149, 2.776], [6.932, 7.807, 6.383], [11.446, 7.556, 6.567], [10.975, 7.541, 0.303], [7.652, 5.723, 1.139], [9.264, 5.763, 8.918], [5.239, 10.259, 3.562], [1.828, 6.888, 9.427], [6.26, 10.94, 8.38], [2.087, 1.627, 1.538], [10.364, 3.71, 2.544], [8.056, 4.612, 5.444], [4.768, 3.713, 3.085], [3.814, 4.171, 11.175], [3.363, 9.64, 6.682], [11.35, 3.897, 10.862]], "O": [[4.037, 6.53, 10.311], [0.894, 0.754, 3.845], [7.16, 9.774, 10.178], [5.257, 8.728, 7.934], [1.699, 9.228, 8.421], [7.37, 2.786, 7.091], [8.377, 3.301, 1.235], [2.259, 3.02, 6.801], [11.041, 3.559, 8.503], [3.251, 5.477, 4.511], [9.088, 8.232, 5.102], [11.085, 7.348, 9.355], [6.388, 4.172, 10.921], [3.161, 7.924, 2.971], [11.651, 11.211, 9.344], [9.497, 5.782, 11.27], [4.765, 3.049, 5.513], [10.428, 9.617, 7.122], [1.637, 4.75, 10.386], [6.752, 5.508, 8.107], [5.461, 0.826, 3.995], [9.917, 9.736, 11.652], [11.473, 6.204, 4.526], [1.111, 9.349, 5.803], [8.5, 0.731, 5.19], [10.484, 3.071, 4.832], [5.925, 5.876, 5.388], [3.153, 10.771, 4.481], [5.703, 6.244, 2.523], [1.1, 11.216, 1.019], [4.98, 0.677, 6.922], [6.429, 7.525, 0.188], [9.854, 5.556, 6.713], [6.991, 10.11, 5.998], [0.074, 2.43, 0.871], [7.489, 0.614, 0.466], [2.67, 2.899, 3.344], [8.57, 11.298, 7.871], [4.677, 2.319, 1.237], [6.391, 1.608, 9.796], [3.343, 5.33, 1.404], [4.055, 11.15, 9.629], [8.445, 3.524, 9.481], [8.975, 7.665, 1.757], [1.81, 8.257, 11.436], [7.064, 3.037, 4.139], [9.965, 1.262, 2.641], [10.508, 10.655, 4.421], [11.579, 5.364, 1.409], [2.882, 1.654, 10.925], [8.91, 5.491, 3.375], [11.624, 8.085, 2.609], [4.928, 10.078, 1.145], [2.195, 0.022, 7.127], [4.421, 3.63, 8.744], [4.936, 8.472, 5.145], [9.694, 1.636, 10.637], [8.227, 7.84, 8.39], [1.618, 6.051, 7.164], [7.429, 10.543, 2.864], [11.111, 0.743, 6.617]], "Zr": [[4.622, 6.832, 4.051], [6.261, 1.696, 5.682], [10.724, 0.983, 4.55], [9.924, 7.283, 3.536], [6.466, 3.655, 8.85], [0.414, 10.803, 7.41], [7.857, 2.413, 11.196], [8.941, 10.503, 5.835]]}}, "run_times": ["melt and quench on the learned potential PET-MAD-S 1.6, 6 runs (99 atoms): 3,971 to 9,924 s each on 4 vCPUs (Intel Xeon).", "r²SCAN+rVV10 relaxation in VASP, 6 runs (99 atoms): 905 to 1,813 s each on 16 vCPUs (AMD EPYC, Intel Xeon).", "r²SCAN response to a field in VASP, 4 runs (99 atoms): 2,465 to 4,924 s each on 16 vCPUs (AMD EPYC, Intel Xeon).", "r²SCAN+rVV10 force constants in VASP, 4 runs (99 atoms): 1,096 to 1,319 s each on 16 vCPUs (Intel Xeon).", "r²SCAN+rVV10 elastic constants in VASP, 6 runs (99 atoms): 1,874 to 4,278 s each on 16 vCPUs (AMD EPYC, Intel Xeon).", "HSE06 levels in VASP, 4 runs (99 atoms): 408 to 672 s each on 16 vCPUs (AMD EPYC, Intel Xeon).", "r²SCAN optical spectrum in VASP, 4 runs (99 atoms): 1,427 to 2,105 s each on 16 vCPUs (AMD EPYC, Intel Xeon)."]}